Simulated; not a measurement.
{"material": "amorphous Zr₉₂La₈ oxynitride with 12% N", "nominal_atomic_percent": {"La": 2.81, "N": 7.79, "O": 57.11, "Zr": 32.29}, "how_its_cells_were_made": "The learned potential PET-MAD-S 1.6 cooled 6 melts of about 99 atoms (starting temperature 3700 to 4200 K) at 82 to 93 K/ps, with its pressure corrected to DFT's, to 45% of their starting temperature, and then to 300 K in a few ps. VASP, in r²SCAN+rVV10 without spin, then relaxed each glass's atoms and volume at 0 K. Springs kept the hot anions from pairing. So fast a quench leaves more disorder than a real glass has, and the composition may really crystallise or unmix.", "cell": "Number 5 of 6. One cell's values scatter about the glass's.", "atoms_in_the_cell": {"La": 3, "N": 7, "O": 56, "Zr": 31}, "structure": {"method": "A learned potential's quench, last relaxed in r²SCAN+rVV10 by our DFT code.", "cubic_cell_side_angstrom": 10.686, "positions_angstrom": {"La": [[8.61, 9.89, 3.71], [8.3, 8.79, 7.64], [9.69, 5.09, 8.2]], "N": [[2.23, 0.06, 6.72], [10.41, 5.28, 0.82], [10.46, 0.27, 8.22], [4.45, 6.42, 2.21], [3.98, 5.67, 8.93], [10.63, 2.87, 6.67], [10.64, 2.74, 9.6]], "O": [[2.35, 5.87, 0.67], [3.93, 7.72, 4.72], [1.76, 6.64, 3.64], [7.3, 1.45, 4.14], [6.33, 6.85, 4.2], [9.97, 6.81, 3.09], [5.23, 3.11, 9.45], [7.75, 6.13, 1.69], [6.02, 4.93, 7.26], [7.21, 9.78, 5.65], [1.86, 1.72, 4.01], [2.38, 8.46, 8.96], [0.6, 9.86, 4.16], [1.0, 2.69, 1.54], [4.2, 7.85, 7.24], [9.51, 8.48, 5.48], [10.62, 8.42, 8.01], [5.48, 4.37, 4.41], [5.87, 8.89, 8.76], [8.16, 1.26, 10.33], [8.31, 3.12, 1.6], [10.63, 8.0, 0.18], [10.56, 4.08, 4.11], [2.7, 2.98, 9.01], [2.65, 2.73, 6.51], [3.31, 3.51, 0.7], [7.41, 0.46, 8.0], [5.87, 9.32, 3.44], [9.92, 1.14, 2.86], [8.12, 6.7, 9.06], [4.82, 10.35, 6.22], [0.18, 0.09, 0.64], [1.17, 5.48, 8.95], [8.93, 5.81, 6.0], [8.28, 9.22, 9.97], [3.34, 10.31, 3.76], [4.65, 1.92, 3.35], [4.87, 0.44, 9.11], [2.32, 0.36, 9.43], [1.71, 8.87, 2.08], [9.53, 0.54, 5.63], [3.26, 5.24, 6.32], [7.96, 8.66, 1.76], [6.72, 7.27, 6.66], [7.96, 2.62, 6.49], [8.07, 3.58, 9.11], [3.06, 0.85, 1.44], [5.91, 6.74, 10.63], [2.75, 4.25, 3.84], [5.83, 4.0, 1.38], [1.42, 8.04, 5.9], [5.76, 1.26, 0.8], [7.98, 4.09, 4.1], [5.41, 9.34, 0.9], [5.03, 2.2, 6.37], [0.79, 5.66, 6.46]], "Zr": [[10.48, 6.82, 5.07], [7.01, 5.42, 5.54], [1.33, 4.17, 10.51], [2.26, 8.58, 4.09], [4.4, 5.39, 0.44], [6.66, 1.02, 6.18], [1.32, 1.8, 7.99], [0.98, 6.91, 1.64], [2.82, 2.79, 2.55], [0.31, 9.87, 6.37], [4.03, 5.83, 4.05], [6.16, 7.59, 2.08], [6.58, 10.3, 10.11], [9.38, 2.45, 4.93], [5.62, 8.51, 5.49], [4.82, 10.68, 2.32], [8.99, 1.83, 8.23], [3.75, 9.74, 8.08], [1.42, 4.01, 5.51], [0.68, 9.55, 9.6], [5.72, 6.79, 8.53], [6.43, 3.1, 3.15], [8.67, 7.42, 0.22], [3.75, 1.68, 10.25], [1.14, 0.24, 2.51], [4.28, 3.9, 7.64], [6.9, 2.97, 10.59], [2.38, 6.65, 7.73], [9.88, 1.88, 0.75], [3.43, 1.1, 5.42], [9.22, 4.96, 2.42]]}}, "density": {"method": "The volume that VASP's r²SCAN+rVV10 gave after the learned potential's quench.", "known_error": "It was 4% from the measured density (root mean square) in 45 oxide glasses and dense films.", "g_per_cm3": 5.77}, "thermal_conductivity": {"method": "Calculated by the harmonic theory of Allen and Feldman, in r²SCAN+rVV10 without spin, by our plane-wave PAW DFT code. That relaxed the cell's atoms again at its volume, to 0.003 eV/Å, and found its force constants by perturbation theory, at 500 eV and Γ. They were interpolated to 4×4×4 wavevectors, with the long-ranged forces of the Born charges. A mode's diffusivity sums its couplings to the others by the heat flux, and we gave that sum's delta function a Gaussian's standard deviation of 1.2 meV, which is four spacings of the lower half of the modes. The modes have Bose–Einstein statistics, and the structure is frozen at every temperature. Anharmonicity, the long free paths of sound waves, any electrons' heat and a film's interfaces are left out.", "known_error": "It usually reads low, and it failed its check on films. For about 55 bulk oxide glasses at room temperature, it gave a median 0.8 of the measured value, and 0.65 to 1.1 for eight in ten. About a quarter of those were measured as diffusivities, which we multiplied by our own heat capacities. For 19 oxide and nitride films the median was 0.8 too, but that range was 0.5 to 1.6, and it predicted the changes between one laboratory's films no better than assuming none. In–Zn and In–Ga–Zn oxides read 0.45 to 0.75, and no oxide of Hf or Zr could be checked. Other temperatures are nearly unchecked, and the cold values can be much lower still, as Si₃N₄'s was at 100 K.", "at_300_k_w_per_m_k": 0.998, "along_x_y_and_z_at_300_k_w_per_m_k": [1.01, 1.02, 0.968], "by_temperature_w_per_m_k": {"100 K": 0.477, "150 K": 0.684, "200 K": 0.83, "250 K": 0.93, "300 K": 0.998, "400 K": 1.08, "500 K": 1.12, "600 K": 1.15}}, "dielectric_response": {"method": "Perturbation theory in r²SCAN+rVV10 by our DFT code, on a shifted 2×2×2 mesh, with the ions' part from the harmonic modes at Γ. One soft mode can dominate that part in a cell.", "known_error": "These weren't themselves checked against measurements. In 356 oxide cells both constants were a median 2% above those of a method in VASP, whose static constant erred by about 25% against measured oxides. That one was 1.6 to 1.8 times too high for five of nine films with much La or Zr, and only 0.4 to 0.6 of the four highest measured constants, those of Nb₂O₅, SrTa₂O₆, LaLuO₃ and a bismuth borate.", "electronic_dielectric_constant": 5.22, "static_dielectric_constant": 25.6, "mean_born_charges_e": {"La": 4.38, "N": -3.29, "O": -2.66, "Zr": 5.12}}, "run_times": ["r²SCAN+rVV10 relaxation, perturbation theory with a field and Allen–Feldman sums in our DFT code (97 atoms): 573 s on 16 vCPUs (AMD EPYC)."]}